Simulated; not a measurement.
{"formula": "Ta5W2", "space_group": "R-3m", "property": "plasma frequency and Fermi velocity", "method": {"name": "r²SCAN", "program": "The DFT code and BoltzTraP2 26.3.1", "known_error": "In our tests on 28 metals, its plasma frequencies missed the measured ones by 13% in the median and were mostly too high, most of all in the magnets Fe and FeSn, at 1.7 and 2.6 times the measured."}, "notes": ["BoltzTraP2 interpolated the bands from 11473 irreducible k-points. The sums over the Fermi surface are at 300 K, without spin–orbit coupling. The plasma frequency is Drude's, unscreened. All electrons are taken to have one mean free path λ, which isn't calculated. Correlations that make electrons heavier are left out."], "values": {"plasma_frequency_eV": 6.44, "rms_fermi_velocity_1e5_m_per_s": 5.5, "resistivity_times_mean_free_path_1e-16_ohm_m2": 7.08, "lowest_plasma_frequency_eV": 5.84, "highest_plasma_frequency_eV": 6.72, "resistivity_times_mean_free_path_along_best_axis_1e-16_ohm_m2": 6.48, "resistivity_times_mean_free_path_along_worst_axis_1e-16_ohm_m2": 8.73}, "structure": {"cell": {"a": 4.627, "c": 19.628}, "sites": [["Ta", "3a", 0, 0, 0], ["Ta", "6c", 0, 0, 0.1464], ["Ta", "6c", 0, 0, 0.4256], ["W", "6c", 0, 0, 0.2849]], "relaxed_in": "r²SCAN", "starting_structure": "a calculated one from the Alexandria database"}, "ground_state": {"method": "r²SCAN", "program": "dft", "energy_above_hull_meV_per_atom": 5, "magnetic_order": "none"}, "notes_on_the_results": {"notes": ["The plasma frequency is 6.72 eV in the ab plane and 5.84 along c, with a root mean square of 6.44.", "The resistivity times λ is 6.48 × 10⁻¹⁶ Ω m² in the ab plane and 8.73 along c, with a harmonic mean of 7.08."]}, "run_times": {"this_property": ["r²SCAN single point with band energies, 2 runs (7 atoms, 392 k-points): 13 s (bands at 80 k-points) and 17 s (bands at 168 k-points) on 4 vCPUs (AMD EPYC).", "r²SCAN single point with band energies, 16 runs (7 atoms, 392 k-points): from 6 s (bands at 320 k-points) to 22 s (bands at 1,639 k-points) on 16 vCPUs (AMD EPYC), summing to 4.2 min.", "BoltzTraP2, band interpolation and Boltzmann transport, 4 runs (7 atoms, 6 bands): from 8 s (80 irreducible k-points) to 13 s (1,175 irreducible k-points) on 4 vCPUs (AMD EPYC), summing to 41 s.", "BoltzTraP2, band interpolation and Boltzmann transport, 2 runs (7 atoms, 6 bands): 69 s (3,598 irreducible k-points) and 9.8 min (11,473 irreducible k-points) on 32 vCPUs (AMD EPYC).", "Together these used 7.1 vCPU-hours."]}}